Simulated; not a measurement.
{"formula": "C6H7IN2S", "space_group": "P-1", "property": "orbital make-up of the electronic states", "method": {"name": "r²SCAN+rVV10, with Löwdin's projections of the states", "program": "our DFT code", "known_error": "In our tests on 61 crystals, our DFT code and VASP agreed within 0.05 eV on a centre and 1 point on a share nine times in ten, but another choice of orbitals often changes a share by 10 to 60% of itself, and typically moves a centre by 0.1 eV, or by 0.3 for an early metal's d and 0.7 for a metal's p."}, "notes": ["Our DFT code projects the states on free atoms' orbitals, made orthogonal by Löwdin's method, and our own script averages over energy, so counts and shares are approximate.", "A shell's centre is the mean energy of the middle 80% of its filled states, over all its element's atoms, and its marks are the means around their 10% and 90% points. Its count includes its share of the bonds, so a formally empty shell has one too.", "Energies are from the valence-band top, and states are counted down to −12 eV. A shell may have gaps between its marks, so its centre is a mean and needn't be a level. Weight in a distant band can pull a mark far out, and the centre too.", "The shares of the highest filled and the lowest empty state are means over any states that are degenerate with them. Those within 0.3 eV can differ, since a flatter band nearby can outweigh that state.", "The rest of the states lies in shells that aren't named, such as most elements' outer s, or in no orbital, as between the atoms.", "These states are calculated without spin–orbit coupling, which would split I 5p.", "The remaining notes are on the crystal's structure and ground state.", "With spin–orbit coupling a gap in r²SCAN+rVV10 is usually too narrow, so it needn't be nearer the real one than the gap without."], "caution": "Some of these results are doubtful; see the notes after them.", "values": {"filled_shells": {"C 2p": {"electrons_per_atom": 2.5, "centre_eV": -5.98, "lower_mark_eV": -9.4, "upper_mark_eV": -2.8}, "H 1s": {"electrons_per_atom": 0.6, "centre_eV": -7.37, "lower_mark_eV": -10.5, "upper_mark_eV": -4.6}, "N 2p": {"electrons_per_atom": 3.4, "centre_eV": -6.9, "lower_mark_eV": -10.4, "upper_mark_eV": -2.1}, "S 3p": {"electrons_per_atom": 4.3, "centre_eV": -1.64, "lower_mark_eV": -5.1, "upper_mark_eV": -0.3}, "I 5p": {"electrons_per_atom": 5.7, "centre_eV": -0.73, "lower_mark_eV": -1.3, "upper_mark_eV": -0.3}}, "shares_within_0.3_eV_of_the_valence_band_top_percent": {"I 5p": 55, "S 3p": 37, "N 2p": 3, "C 2p": 2, "H 1s": 1, "the rest": 1}, "shares_within_0.3_eV_of_the_conduction_band_bottom_percent": {"C 2p": 69, "N 2p": 16, "S 3p": 9, "I 5p": 1, "the rest": 4}, "shares_of_the_highest_filled_state_percent": {"I 5p": 94, "S 3p": 3, "N 2p": 1, "C 2p": 1, "the rest": 1}, "shares_of_the_lowest_empty_state_percent": {"C 2p": 70, "N 2p": 16, "S 3p": 9, "I 5p": 1, "the rest": 4}}, "structure": {"cell": {"a": 4.339, "b": 8.051, "c": 12.619, "alpha": 101.42, "beta": 95.97, "gamma": 105.86}, "sites": [["C", "2i", 0.0088, 0.3787, 0.3413], ["C", "2i", 0.0335, 0.5735, 0.8396], ["C", "2i", 0.0807, 0.5291, 0.7325], ["C", "2i", 0.1419, 0.2414, 0.3075], ["C", "2i", 0.1812, 0.201, 0.1983], ["C", "2i", 0.2537, 0.1468, 0.3859], ["H", "2i", 0.0263, 0.5898, 0.5743], ["H", "2i", 0.0977, 0.5083, 0.9018], ["H", "2i", 0.1383, 0.2639, 0.05], ["H", "2i", 0.1851, 0.4227, 0.7078], ["H", "2i", 0.1709, 0.9214, 0.2648], ["H", "2i", 0.2911, 0.1013, 0.1636], ["H", "2i", 0.3655, 0.9192, 0.3928], ["N", "2i", 0.0946, 0.2941, 0.1299], ["N", "2i", 0.2706, 0.9865, 0.3437], ["S", "2i", 0.3679, 0.2475, 0.5195], ["I", "2i", 0.4128, 0.208, 0.8919]], "relaxed_in": "r²SCAN+rVV10", "starting_structure": "a measured one from the Crystallography Open Database"}, "ground_state": {"method": "r²SCAN+rVV10", "program": "our DFT code", "energy_above_hull_meV_per_atom": 190, "magnetic_order": "none"}, "notes_on_the_results": {"notes": ["What a shell has below the lowest energy that is counted, as in the 2s bands of N, O and F, is left out, so its count can be short. That limit may run through a band here, so the marks and centres of H 1s and N 2p may depend on it.", "The remaining notes are on the crystal's structure and ground state.", "In our tests on crystals of molecules, so narrow a gap in r²SCAN+rVV10 was typically 25 to 40% narrower than HSE06's, which may itself be too narrow."]}, "run_times": {"this_property": ["Our DFT code, r²SCAN+rVV10 single point with density of states (34 atoms, 72 k-points, 520-point k-mesh for the density of states): 84 s on 16 vCPUs (AMD EPYC)."]}}